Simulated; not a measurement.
{"fragment": "NH2NH", "formula": "H3N2", "covered_by": "CH3*, 6 in the cell, or 5.9 a nm²", "face": "Ru(0001)", "about": "Part of a network of reactions for the thermal atomic layer deposition of Ru on itself. The slab was cut from the crystal at rev-vdW-DF2's lattice (a = 2.711, c = 4.276 Å), and is 6.4 Å thick, with its lowest 50% of atoms held. In rev-vdW-DF2's tests of this slab with Cl, CO and an adatom, a finer k-mesh than the energies' moved an energy of adsorption by up to 0.01 eV (0.5%), a wider cell (where the site was the same) by 0.01 eV (0.6%), and more held layers by 0.07 eV (3.3%), where the percentages are of those energies' mean size.", "method": "Plane-wave PAW DFT in our DFT code. rev-vdW-DF2 made the structures and vibrations, from starts that learned potentials proposed, and r²SCAN+rVV10, optB88-vdW and RPBE are single points on those structures. optB88-vdW is close kin to rev-vdW-DF2, so their agreement shows little. RPBE has no dispersion, so it binds large fragments too weakly, to the slab and to each other. A star marks what is adsorbed. Energies are electronic, with no zero-point energy unless they say so. PET-MAD ran with D3 dispersion. The slab is Ru64, with its lowest 32 atoms held, in a cell of 1.02 nm² by 22.5 Å, with a dipole correction. Its k-mesh is 2×2 shifted for structures and 3×3 shifted for energies, which are extrapolated from a Gaussian smearing of 0.2 eV. Each energy had a search for lower electronic states. rev-vdW-DF2's also tested for a magnet, and the other methods have spin only where it found one. In a bond or a structure the slab's atoms are marked (s) and the layer's (l), and z is from the slab's highest atom under the layer alone. Atoms count as bonded within 1.22 times the sum of their covalent radii plus 0.1 Å, and hollows of different stacking aren't told apart. Wavenumbers are with the slab held still, so by the reduced mass the stretch of a bond to one of its atoms is too low, by up to about half where that atom is much the lighter. The layer is held still too, so the stretch of a heavy atom's bond to one of its light atoms can be several times too low. The layer's copies are spectators, and whatever the equation names is added to them. Every structure has that same count, which stay whole on the slab but are arranged anew, and its energy is taken against the layer alone, as its own search arranged it, which needn't be the lowest way. What is added can squeeze the spectators into the rest of a small cell, which can cost more than on a wide face at this coverage. Only a metal atom that is added, bare or in a complex, may bond to spectators, and not if one of its ligands is their like. Any other bond to one counts as another species, and so as another step. Whether such a layer would form, or last at a process's temperature, isn't tested here.", "the_layer_alone_in_rev-vdW-DF2": {"copies_by_their_bonds": {"C to 3 Ru": 4, "C to 2 Ru": 2}}, "known_errors": ["Against 9 binding energies of H, O and small molecules on Ru, Rh and Ir, derived from measurements, the mean absolute error was 0.33 eV (29% of the mean size) in rev-vdW-DF2, 0.49 (43%) in r²SCAN+rVV10, 0.33 (29%) in optB88-vdW and 0.29 (25%) in RPBE. In rev-vdW-DF2, all of them were too strong. RPBE's error is mostly that of NH₃ and two alkanes, which it binds too weakly or not at all. In rev-vdW-DF2, 7 differences between them of over 0.2 eV (0.61 on average) were 25% off, and 100% had the right sign. So rev-vdW-DF2 missed our pass mark (0.2 eV and 25%, with differences under 50% off and 85% right in sign). Trends between faces are barely tested. No measured case had a halogen, a precursor or a large ligand, or was on Mo or a compound.", "That check is of clean faces. Among spectators only two values were checked, water's binding among O on Ru and CO's barrier to burning among O on Rh (with 0.44 of a layer, against the measured 0.5), and the mean absolute error was 0.18 eV (20% of the mean size) in rev-vdW-DF2, 0.33 (37%) in r²SCAN+rVV10, 0.18 (21%) in optB88-vdW and 0.27 (30%) in RPBE. These are too few for a pass.", "A lower arrangement may exist. A fragment that is no step's reactant has seldom had such a start.", "Of 161 random states and tops on covered faces, a search twice as long from another seed found one lower by over 0.1 eV for 29 (18%), by 1.12 eV at most, and only a higher one for 25. It found one for 1 of the 2 that had none.", "In 14 random cases with no spin in the narrower cells, VASP's r²SCAN+rVV10 gave the saddles' heights over their two ends within 0.008 eV of this program's on average (1.0% of their mean size), and 0.04 eV at worst."], "search": "The learned potential PET-MAD relaxed 72 starts, and then 32 changes to the lowest. Some were set aside, as a spectator broke up (4 starts). Another learned potential relaxed the lowest again. DFT relaxed 5 of the proposed structures.", "reaction": "2 NH3(g) → NH2NH* + 1.5 H2(g)", "its_energy_eV": {"covered": {"rev-vdW-DF2": 0.6, "r²SCAN+rVV10": 0.7, "optB88-vdW": 0.44, "RPBE": 1.61, "range": "1.17 eV, 140% of their mean size (0.26 eV without RPBE)", "signs": "agree"}, "clean": {"rev-vdW-DF2": 0.04, "r²SCAN+rVV10": 0.05, "optB88-vdW": 0.08, "RPBE": 1.09}}, "rise_from_the_clean_face_eV": {"rev-vdW-DF2": 0.56, "r²SCAN+rVV10": 0.65, "optB88-vdW": 0.37, "RPBE": 0.52, "range": "0.28 eV, 53% of their mean size (0.28 eV without RPBE)", "signs": "agree"}, "in_rev-vdW-DF2": {"bonded": "N to 2 Ru; N to 1 Ru", "bonded_on_the_clean_face": "N to 2 Ru; N to 1 Ru", "bonds_to_the_slab_Å": {"N1–Ru(s)": [2.13, 2.14], "N3–Ru(s)": [2.19]}, "own_bonds_Å": {"N1–H2": 1.03, "N1–N3": 1.45, "N3–H4": 1.03, "N3–H5": 1.03}, "bader_charge_e": -0.3, "bader_charges_e": {"N1": -0.71, "H2": 0.35, "N3": -0.68, "H4": 0.37, "H5": 0.36}, "work_function_eV": {"the_layer_alone": 3.84, "with_it": 3.67}, "wavenumbers_cm-1": "206 231 323 374 475 600 682 898 1040 1180 1298 1544 3257 3287 3345", "to_the_nearest_spectators_Å": ["H5–H(l) 2.20", "H2–H(l) 2.39", "H4–H(l) 2.40"], "structure_Å": "N1 0.00 0.00 1.64; H2 0.54 0.28 2.47; N3 -1.21 -0.70 2.02; H4 -1.01 -1.56 2.55; H5 -1.84 -0.10 2.56; Ru(s) 0.83 -1.01 -0.03; Ru(s) -0.48 1.25 -0.02; Ru(s) -1.85 -1.07 -0.05; H(l) -3.64 1.06 2.07; H(l) 2.43 1.66 1.95; H(l) -0.03 -3.72 2.14"}, "run_times": ["a search for a fragment's layers with the learned potential PET-MAD (120 atoms): 2,572 s on 16 vCPUs (AMD EPYC).", "anneals by molecular dynamics, and relaxations with a learned potential, and not DFT (88 atoms): 100 s on one shared H100.", "relaxations with a learned potential, and not DFT, 2 runs (88 to 93 atoms): 2 s each on one shared H100.", "rev-vdW-DF2 relaxation of a slab in our DFT code, 9 runs (88 to 93 atoms): 51 to 123 s each on 16 vCPUs (AMD EPYC).", "rev-vdW-DF2 single point on a slab in our DFT code, with a search for lower electronic states, 3 runs (88 to 93 atoms): 33 to 305 s each on 16 vCPUs (AMD EPYC).", "a search for a fragment's poses with the learned potential PET-MAD (69 atoms): 149 s on 16 vCPUs (AMD EPYC).", "a search for a fragment's poses among spectators with the learned potential PET-MAD (93 atoms): 475 s on 16 vCPUs (Intel Xeon).", "r²SCAN+rVV10 single point on a slab in our DFT code, with a search for lower electronic states, 2 runs (88 to 93 atoms): 124 to 132 s each on 16 vCPUs (AMD EPYC).", "optB88-vdW single point on a slab in our DFT code, with a search for lower electronic states, 2 runs (88 to 93 atoms): 43 to 122 s each on 16 vCPUs (AMD EPYC, Intel Xeon).", "RPBE single point on a slab in our DFT code, with a search for lower electronic states, 2 runs (88 to 93 atoms): 45 to 46 s each on 16 vCPUs (AMD EPYC).", "rev-vdW-DF2 force constants of an adsorbate by finite differences in our DFT code (93 atoms): 413 s on 16 vCPUs (AMD EPYC)."]}